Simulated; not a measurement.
{"formula": "Na2TaNbSe4", "space_group": "P-6m2", "property": "Bader charges", "method": {"name": "r²SCAN, with Bader's analysis of the density", "program": "our DFT code", "known_error": "In our tests on over 100 crystals, our DFT code's and VASP's mean charges of an element differed by 0.01 e in the median, and by about 0.3 e at most, in perchlorates, where our DFT code's match a calculation with all the electrons."}, "notes": ["A Bader charge is not an oxidation state: in a salt it's usually smaller, and in an alloy it also counts how the atoms share the space.", "Our own script averages the atoms' charges, and gives any maximum of the density on a bond between two like atoms of a non-metal or metalloid to those atoms.", "The values leave out spin–orbit coupling."], "structure": {"cell": {"a": 3.552, "c": 14.859}, "sites": [["Na", "2g", 0, 0, 0.2499], ["Ta", "1a", 0, 0, 0], ["Nb", "1b", 0, 0, 0.5], ["Se", "2h", "1/3", "2/3", 0.1101], ["Se", "2i", "2/3", "1/3", 0.3894]], "relaxed_in": "r²SCAN", "starting_structure": "a calculated one from the Open Quantum Materials Database"}, "values": {"mean_charges_e": {"Na": 0.84, "Ta": 1.45, "Nb": 1.37, "Se": -1.13}, "mean_basin_volumes_Å3": {"Na": 9.1, "Ta": 15.2, "Nb": 15.0, "Se": 28.5}}, "ground_state": {"method": "r²SCAN", "program": "our DFT code", "energy_above_hull_meV_per_atom": 0, "magnetic_order": "none"}, "notes_on_the_results": {"notes": ["The remaining notes are on the crystal's structure and ground state.", "At its size, the gap in r²SCAN is typically 20 to 40% too narrow, by our tests, and can be under half the real one."]}, "run_times": {"this_property": ["Our DFT code, r²SCAN single point with Bader charges (8 atoms, 363 k-points): 21 s on 4 vCPUs (Intel Xeon)."]}}